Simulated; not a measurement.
{"formula": "Y2MnPt4Al3", "space_group": "P-4m2", "property": "altermagnetism and spin splitting", "method": {"name": "r²SCAN", "program": "dft", "known_error": "Its classing of a given order agreed with a second analysis for all 137 antiferromagnets in our tests, so it is as sure as the calculated order and structure."}, "notes": ["In the calculated order, spins are opposed in all of the Mn–Mn pairs at 4.11 Å and in none at 5.81 Å. The real crystal's pattern can be another.", "The values leave out spin–orbit coupling.", "The remaining notes are on the crystal's structure and ground state.", "r²SCAN can give a metal moments that are too large, or that the real one lacks, and can choose the wrong order."], "values": {"is_altermagnet": false, "largest_spin_moment_within_a_sphere_μB": 3.82}, "structure": {"cell": {"a": 4.111, "c": 10.801}, "sites": [["Y", "2g", 0, 0.5, 0.2495], ["Mn", "1a", 0, 0, 0], ["Pt", "1c", 0.5, 0.5, 0.5], ["Pt", "1d", 0, 0, 0.5], ["Pt", "2g", 0, 0.5, 0.8573], ["Al", "1b", 0.5, 0.5, 0], ["Al", "2g", 0, 0.5, 0.6306]], "relaxed_in": "r²SCAN", "starting_structure": "a calculated one from the Alexandria database"}, "ground_state": {"method": "r²SCAN", "program": "dft", "energy_above_hull_meV_per_atom": 32, "magnetic_order": "antiferromagnetic"}, "notes_on_the_results": {"notes": ["It isn't an altermagnet, since a translation takes one spin's atoms to the other's, which makes the two spins' bands the same at every k-point. None of the orders that were searched is one."]}}